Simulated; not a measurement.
{"formula": "Na3In3CrBr8", "space_group": "C2/m", "property": "effective masses", "method": {"name": "r²SCAN+U+rVV10 without spin–orbit coupling or phonons, as the bare bands' conductivity masses, averaged over each edge's carriers at 300 K", "program": "The DFT code and BoltzTraP2 26.3.1"}, "notes": ["A carrier's mass is the harmonic mean over directions.", "The distance to the next band is the least at one k-point, among the states within 0.1 eV of the edge.", "A density-of-states mass is that of one band with both spins which would hold as many carriers.", "Spin–orbit coupling on its heavy atoms can change the masses markedly.", "The moments are held in their order, which a real crystal may have lost at 300 K. Another order, even of nearly the same energy, can halve or double a heavy mass.", "These masses can depend strongly on the U, and with the same U two codes differed by a quarter in one of our tests. Real carriers in such a crystal may hop as small polarons, which are left out.", "Coordinates of k are in the reciprocal axes of the conventional cell.", "The remaining notes are on the crystal's structure and ground state.", "In our tests on five chlorides and bromides, the gap in r²SCAN with a U was up to 1.5 eV too narrow.", "r²SCAN+U+rVV10 can choose the wrong magnetic order, or give one to a crystal that really has none.", "With a U, an order of the d orbitals can distort a crystal far more than it really does."], "caution": "Some of these results are doubtful; see the notes after them.", "structure": {"cell": {"a": 14.575, "b": 8.324, "c": 9.087, "beta": 122.22}, "sites": [["Na", "2a", 0, 0, 0], ["Na", "4e", 0.25, 0.25, 0], ["In", "2d", 0, 0.5, 0.5], ["In", "4f", 0.25, 0.25, 0.5], ["Cr", "2b", 0, 0.5, 0], ["Br", "4i", 0.2377, 0, 0.2138], ["Br", "4i", 0.2562, 0, 0.7785], ["Br", "8j", 0.0101, 0.2786, 0.8084]], "relaxed_in": "r²SCAN+U+rVV10 (U = 1 eV on Cr)", "starting_structure": "a calculated one from the Alexandria database"}, "values": {"electron_mass_mₑ": 3.1, "electron_masses_by_direction_mₑ": {"along b": 2.1, "along c": 2.1, "normal to the bc plane": 40}, "electron_density_of_states_mass_mₑ": 2.8, "effective_density_of_conduction_states_at_300_K_per_cm3": 1.2e+20, "conduction_bottom_at": "near k = (0.01, 0.49, −0.5)", "distance_to_the_next_conduction_band_of_its_spin_eV": 1.06, "distance_to_the_conduction_bottom_of_the_other_spin_eV": 0.75, "hole_mass_mₑ": 6.2, "hole_masses_by_direction_mₑ": {"at 6° from a": 3.4, "along b": 9.7, "at 6° from the normal to the ab plane": 12}, "hole_density_of_states_mass_mₑ": 3.2, "effective_density_of_valence_states_at_300_K_per_cm3": 1.4e+20, "valence_top_at": "Γ", "distance_to_the_next_valence_band_of_its_spin_eV": 0.25, "distance_to_the_valence_top_of_the_other_spin_eV": 0.32}, "ground_state": {"method": "r²SCAN+U+rVV10", "program": "dft", "energy_above_hull_meV_per_atom": 58, "magnetic_order": "ferromagnetic", "kind_of_order_is_decided_in_this_method": false}, "notes_on_the_results": {"notes": ["HSE06 puts the valence top at zone-boundary point k = (0, 0, 0.5), so the holes' masses may differ from these.", "The gap of these bands, 1.28 eV, is well under HSE06's, 2.66, but HSE06 can overstate the gaps of such compounds, so either may be the nearer.", "The remaining notes are on the crystal's structure and ground state.", "The crystal's relaxation began in space group R-3m with 15 atoms in the primitive cell, and didn't keep that symmetry.", "The magnetic order is undecided, since the lowest states are too close to rank with confidence. The spins lie 8.3 Å or more apart and hardly couple, so they would be paramagnetic at all but the lowest temperatures.", "The gap depends on the order: in r²SCAN+U+rVV10 and on the same k-points, another state, with opposed spins and no net moment, has a gap that is 0.09 eV wider."], "on_the_method": {"known_error": "We have no test on magnets or on bands as narrow as its electrons' and holes', whose masses depend strongly on the functional and the U, and whose real carriers often hop as small polarons."}}, "run_times": {"this_property": ["r²SCAN+U+rVV10 single point with band energies, 6 runs (15 atoms, 100 k-points, spin-polarised): from 16 s (bands at 1 k-point) to 3.9 min (bands at 320 k-points) on 16 vCPUs, summing to 7.3 min.", "BoltzTraP2, band interpolation and Boltzmann transport (15 atoms, 5 bands, 363 irreducible k-points): 4 s on 4 vCPUs (Intel Xeon).", "Together these used 2.0 vCPU-hours."]}}